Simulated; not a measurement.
{"formula": "ZnAlCrS4", "space_group": "Imma", "property": "Raman spectrum", "method": {"name": "harmonic modes at Γ, from force constants by displacements in r²SCAN, and Raman tensors by perturbation theory in PBEsol, with Placzek's formula for a powder's areas at 532 nm and 300 K, off resonance", "program": "The DFT code, with our own scripts for the modes, their symmetries and their areas", "known_error": "In our tests on 11 magnets with a gap, ten of them with a U, half of 62 measured Raman lines were met within 1.2%, and nine in ten within 3.8%."}, "notes": ["Strongest means of largest area. Widths aren't calculated, and a narrow line may stand taller.", "At third order the DFT code takes a magnet only in a GGA without a U, whose gap is usually far too narrow, and the response may then be several times too large. So the lines' areas, the permittivity and any longitudinal frequency are unsettled, and nothing that rests on them counts as a value.", "Only a few kinds of bond are examined in naming a mode's motion, so it may also stretch others.", "Scattering by magnons is left out.", "The remaining notes are on the crystal's structure and ground state.", "r²SCAN can choose the wrong magnetic order, or give one to a crystal that really has none."], "caution": "Some of these results are doubtful; see the notes after them.", "values": {"lines_allowed_by_symmetry": 15, "strongest_line_cm-1": null, "strongest_line_percent_of_area": null, "strongest_line_efficiency_1e-9_per_cm_per_sr": null, "total_efficiency_1e-9_per_cm_per_sr": null, "lines": [{"frequency_cm-1": 131, "symmetry": "B2g", "area_percent_of_strongest": null, "kinetic_energy_and_motion": "Zn 87%"}, {"frequency_cm-1": 132, "symmetry": "Ag", "area_percent_of_strongest": null, "kinetic_energy_and_motion": "Zn 86%"}, {"frequency_cm-1": 133, "symmetry": "B3g", "area_percent_of_strongest": null, "kinetic_energy_and_motion": "Zn 85%, S 15%"}, {"frequency_cm-1": 213, "symmetry": "B1g", "area_percent_of_strongest": null, "kinetic_energy_and_motion": "S 100%"}, {"frequency_cm-1": 223, "symmetry": "B2g", "area_percent_of_strongest": null, "kinetic_energy_and_motion": "S 99%"}, {"frequency_cm-1": 237, "symmetry": "B3g", "area_percent_of_strongest": null, "kinetic_energy_and_motion": "S 99%"}, {"frequency_cm-1": 243, "symmetry": "Ag", "area_percent_of_strongest": null, "kinetic_energy_and_motion": "S 99%"}, {"frequency_cm-1": 253, "symmetry": "B1g", "area_percent_of_strongest": null, "kinetic_energy_and_motion": "S 100%"}, {"frequency_cm-1": 283, "symmetry": "B3g", "area_percent_of_strongest": null, "kinetic_energy_and_motion": "S 91%"}, {"frequency_cm-1": 290, "symmetry": "Ag", "area_percent_of_strongest": null, "kinetic_energy_and_motion": "S 93%"}, {"frequency_cm-1": 293, "symmetry": "B2g", "area_percent_of_strongest": null, "kinetic_energy_and_motion": "S 93%"}, {"frequency_cm-1": 345, "symmetry": "B3g", "area_percent_of_strongest": null, "kinetic_energy_and_motion": "S 95%; stretches Zn–S"}, {"frequency_cm-1": 346, "symmetry": "Ag", "area_percent_of_strongest": null, "kinetic_energy_and_motion": "S 95%; stretches Zn–S"}, {"frequency_cm-1": 347, "symmetry": "B2g", "area_percent_of_strongest": null, "kinetic_energy_and_motion": "S 95%; stretches Zn–S"}, {"frequency_cm-1": 399, "symmetry": "Ag", "area_percent_of_strongest": null, "kinetic_energy_and_motion": "S 100%; stretches Zn–S"}], "optical_modes_by_where_symmetry_allows_them": {"Raman": "5Ag + 2B1g + 4B2g + 4B3g", "infrared": "8B1u + 6B2u + 6B3u", "neither Raman nor infrared": "4Au"}, "mean_electronic_permittivity_in_PBEsol": null}, "structure": {"cell": {"a": 7.068, "b": 7.078, "c": 10.013}, "sites": [["Zn", "4e", 0, 0.25, 0.6262], ["Al", "4c", 0.25, 0.25, 0.25], ["Cr", "4a", 0, 0, 0], ["S", "8h", 0, 0.0191, 0.2406], ["S", "8i", 0.2317, 0.25, 0.0099]], "relaxed_in": "r²SCAN", "starting_structure": "a calculated one from the Materials Project"}, "ground_state": {"method": "r²SCAN", "program": "dft", "energy_above_hull_meV_per_atom": 0, "magnetic_order": "antiferromagnetic"}, "notes_on_the_results": {"notes": ["By the unsettled areas, the line of largest area, at 132 cm⁻¹ and of symmetry Ag, has an efficiency of 110 × 10⁻⁹ per cm and steradian, and 16% of the area of all the lines. Together, they have 684 × 10⁻⁹ per cm and steradian.", "The line at 290 cm⁻¹ is 78% as strong as the strongest, so the calculation's error could make them change places.", "A spectrum might not resolve the strongest and the lines at 130.7 and 132.9 cm⁻¹. As one line, they would have an efficiency of 196 × 10⁻⁹ per cm and steradian, but only vibrations that symmetry makes equal count as one line here.", "In the vibration at 132 cm⁻¹, with the largest move of an atom taken as 0.1 Å, the first-order changes of length include −0.03 to +0.03 Å for Zn–S (2.33 Å long), −0.01 to +0.02 Å for Al–S (2.41 Å long) and −0.02 to +0.01 Å for Cr–S (2.41 Å long).", "For the three strongest lines by the unsettled areas, the sites with at least 15% of the kinetic energy are: Zn (86%) in the Ag line at 132 cm⁻¹; S1 (65%) and S2 (28%) in the Ag line at 290 cm⁻¹; Zn (87%) in the B2g line at 131 cm⁻¹. An element's sites are numbered in the structure's order.", "With a least direct gap of only 1.22 eV in PBEsol, the Raman strengths are rough, and in our test a gap of 1.2 eV gave ZnO the wrong strongest line. They grow fast as a gap narrows, so any error in the gap shows in them, and a laser of 2.33 eV that is near the real gap, or above it, gives other strengths, by resonance.", "A separate calculation of its harmonic spectrum, by frozen waves, found no imaginary mode at its own wavevectors.", "The remaining notes are on the crystal's structure and ground state.", "Without a U, the gap in r²SCAN of a compound with moments on an open d shell can be several times too narrow."]}, "run_times": {"this_property": ["r²SCAN finite-difference Γ-point phonons with their ground state (28 atoms, 36 k-points, spin-polarised): 4.5 min on 16 vCPUs (AMD EPYC).", "PBEsol single point (28 atoms, 24 k-points, spin-polarised): 56 s on 4 vCPUs (Intel Xeon).", "PBEsol single point (28 atoms, 72 k-points, spin-polarised): 7 s on 16 vCPUs (AMD EPYC).", "PBEsol DFPT Raman tensors and χ⁽²⁾ with their ground state (28 atoms, 48 k-points, 384-point k-mesh for the field's response in a reduced basis, spin-polarised): 52 min on 32 vCPUs (Intel Xeon).", "PBEsol single point with band energies, 3 runs (28 atoms, 72 k-points, spin-polarised): from 12 s (bands at 19 k-points) to 42 s (bands at 42 k-points) on 16 vCPUs, summing to 70 s.", "Together these used 29 vCPU-hours."]}}